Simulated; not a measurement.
{"series": "A free film of HfO2 with faces that come from the fluorite cube's {100}, 6 layers of cations thick, at its crystal's own lattice, with 4 × (H2O taken up) on each face of the cell", "what_changes": "the phase and its face", "about": "These values are gathered from the members' own records, and the series may have further members that aren't given here. A pair of members is compared in the methods that have both. The methods disagree on it if two put it in opposite orders, each by more than any stated margin, and it's otherwise too close to tell if one is within that margin. Signs are counted likewise. A percentage is null where the mean size is within the margin. Agreement between methods doesn't show that they're right.", "quantities": [{"quantity": "the mean surface energy of its two faces, against free H2O at 0 K, in J/m²", "methods_and_checks": ["Single points, in VASP unless another code is named, on r²SCAN+rVV10 structures that the learned potential PET-MAD searched, at 0 K with static nuclei. One-shot HSE06 is HSE06's energy and levels on r²SCAN+rVV10's orbitals, without self-consistency. r²SCAN+rVV10's adsorption energies of water, with no vibrations, against 10 heats measured on oxides' powders: 39% off on average (our mark is 25%), and 10 are too large in size; the changes between them are 59% off (mark 50%), and 26 of 33 go the right way. This missed our marks. r²SCAN+rVV10's adsorption energies of water and ammonia, with no vibrations, against 6 from thermal desorption off single faces of TiO2 and MgO: 24% off on average (our mark is 25%), and 5 are too large in size; the changes between them are 40% off (mark 50%), and 6 of 6 go the right way. This met our marks. r²SCAN+rVV10's surface energies with water, against 7 measured on powders: 62% off on average (our mark is 25%), and 0 are too large in size; the changes between them are 92% off (mark 50%), and 13 of 17 go the right way. This missed our marks. A search with twice the effort, from another seed, found a lower form, by over 0.02 J/m², in 3 of 34 films with an ending or moved ions that keep their phase. The largest gain was 0.09 J/m², or 8% of their mean surface energy. The records give the forms so found, but a film with no such start may have missed as much."], "members": [{"member": "antipolar orthorhombic (Pbca), (100)", "note": "The bare film that its change counts from is only metastable, 0.37 J/m² over one that has left the phase, in r²SCAN+rVV10. Some of its molecules are on no cation, and its levels depend on how those are turned, so they aren't compared.", "r²SCAN+rVV10": -1.001, "r²SCAN": -0.905, "PBEsol": -1.063, "LDA": -1.813, "one-shot HSE06": -0.628, "HSE06": -0.643}, {"member": "monoclinic (P2₁/c), (001)", "note": "Some of its molecules are on no cation, and its levels depend on how those are turned, so they aren't compared.", "r²SCAN+rVV10": -1.041, "r²SCAN": -0.946, "PBEsol": -1.082, "LDA": -1.768, "one-shot HSE06": -0.663, "HSE06": -0.676}, {"member": "monoclinic (P2₁/c), (010)", "note": "Some of its molecules are on no cation, and its levels depend on how those are turned, so they aren't compared.", "r²SCAN+rVV10": -1.088, "r²SCAN": -1.014, "PBEsol": -1.142, "LDA": -1.79, "one-shot HSE06": -0.79, "HSE06": -0.804}, {"member": "monoclinic (P2₁/c), (100)", "note": "It lies on another cut of the crystal than the one that breaks the fewest bonds, on which it ended higher or left its phase. Like films may lie on either cut, and a difference between them can be mainly due to that. The bare film that its change counts from lies on another cut of the crystal, so that change includes rearranging the film from one cut to the other. Some of its molecules are on no cation, and its levels depend on how those are turned, so they aren't compared.", "r²SCAN+rVV10": -1.045, "r²SCAN": -0.958, "PBEsol": -1.046, "LDA": -1.721, "one-shot HSE06": -0.689, "HSE06": -0.704}, {"member": "polar orthorhombic (Pca2₁), (001)", "note": "It has left its phase, as it was cut, and its middle fits the monoclinic (P2₁/c) crystal. Some of its molecules are on no cation, and its levels depend on how those are turned, so they aren't compared."}, {"member": "polar orthorhombic (Pca2₁), (010)", "note": "The bare film that its change counts from is only metastable, 0.44 J/m² over one that has left the phase, in r²SCAN+rVV10. Some of its molecules are on no cation, and its levels depend on how those are turned, so they aren't compared.", "r²SCAN+rVV10": -1.05, "r²SCAN": -0.947, "PBEsol": -1.106, "LDA": -1.856, "one-shot HSE06": -0.663, "HSE06": -0.677}, {"member": "polar orthorhombic (Pca2₁), (100)", "note": "The bare film that its change counts from is only metastable, 0.06 J/m² over one that has left the phase, in r²SCAN+rVV10. Some of its molecules are on no cation, and its levels depend on how those are turned, so they aren't compared.", "r²SCAN+rVV10": -1.105, "r²SCAN": -1.003, "PBEsol": -1.091, "LDA": -1.805, "one-shot HSE06": -0.719, "HSE06": -0.733}, {"member": "tetragonal (P4₂/nmc), (001)", "note": "A film that we count as having left this phase is 0.51 J/m² lower in r²SCAN+rVV10. Any faces with which it leaves its phase are passed over, so its faces needn't be those that it has at other thicknesses. The bare film that its change counts from is only metastable, 0.19 J/m² over one that has left the phase, in r²SCAN+rVV10. Some of its molecules are on no cation, and its levels depend on how those are turned, so they aren't compared.", "r²SCAN+rVV10": -0.897, "r²SCAN": -0.778, "PBEsol": -0.993, "LDA": -1.781, "one-shot HSE06": -0.451, "HSE06": -0.466}, {"member": "tetragonal (P4₂/nmc), (110)", "note": "Some of its molecules are on no cation, and its levels depend on how those are turned, so they aren't compared.", "r²SCAN+rVV10": -1.191, "r²SCAN": -1.089, "PBEsol": -1.216, "LDA": -1.925, "one-shot HSE06": -0.794, "HSE06": -0.806}], "agreement": {"margin": 0.02, "all methods": {"on_each_member's_sign": {"agree": 8, "disagree": 0}, "on_each_pair's_order": {"agree": 13, "disagree": 8, "too_close_to_tell": 7}}, "r²SCAN against r²SCAN+rVV10": {"on_each_member's_sign": {"agree": 8, "disagree": 0}, "on_each_pair's_order": {"agree": 24, "disagree": 0, "too_close_to_tell": 4}, "mean_difference": 0.0973, "mean_absolute_difference_as_percent_of_the_mean_size": 9.2, "mean_absolute_difference_in_changes_between_members_as_percent_of_their_mean_size": 15.5}, "PBEsol against r²SCAN+rVV10": {"on_each_member's_sign": {"agree": 8, "disagree": 0}, "on_each_pair's_order": {"agree": 20, "disagree": 0, "too_close_to_tell": 8}, "mean_difference": -0.0401, "mean_absolute_difference_as_percent_of_the_mean_size": 4.1, "mean_absolute_difference_in_changes_between_members_as_percent_of_their_mean_size": 43.4}, "LDA against r²SCAN+rVV10": {"on_each_member's_sign": {"agree": 8, "disagree": 0}, "on_each_pair's_order": {"agree": 15, "disagree": 6, "too_close_to_tell": 7}, "mean_difference": -0.755, "mean_absolute_difference_as_percent_of_the_mean_size": 71.8, "mean_absolute_difference_in_changes_between_members_as_percent_of_their_mean_size": 85.7}, "one-shot HSE06 against r²SCAN+rVV10": {"on_each_member's_sign": {"agree": 8, "disagree": 0}, "on_each_pair's_order": {"agree": 23, "disagree": 0, "too_close_to_tell": 5}, "mean_difference": 0.378, "mean_absolute_difference_as_percent_of_the_mean_size": 35.9, "mean_absolute_difference_in_changes_between_members_as_percent_of_their_mean_size": 47.4}, "HSE06 against r²SCAN+rVV10": {"on_each_member's_sign": {"agree": 8, "disagree": 0}, "on_each_pair's_order": {"agree": 23, "disagree": 0, "too_close_to_tell": 5}, "mean_difference": 0.364, "mean_absolute_difference_as_percent_of_the_mean_size": 34.6, "mean_absolute_difference_in_changes_between_members_as_percent_of_their_mean_size": 47.8}}}, {"quantity": "the film's energy over the compound's usual crystal, against free H2O at 0 K, in meV per cation", "methods_and_checks": ["Single points, in VASP unless another code is named, on r²SCAN+rVV10 structures that the learned potential PET-MAD searched, at 0 K with static nuclei. One-shot HSE06 is HSE06's energy and levels on r²SCAN+rVV10's orbitals, without self-consistency. r²SCAN+rVV10's adsorption energies of water, with no vibrations, against 10 heats measured on oxides' powders: 39% off on average (our mark is 25%), and 10 are too large in size; the changes between them are 59% off (mark 50%), and 26 of 33 go the right way. This missed our marks. r²SCAN+rVV10's adsorption energies of water and ammonia, with no vibrations, against 6 from thermal desorption off single faces of TiO2 and MgO: 24% off on average (our mark is 25%), and 5 are too large in size; the changes between them are 40% off (mark 50%), and 6 of 6 go the right way. This met our marks. r²SCAN+rVV10's surface energies with water, against 7 measured on powders: 62% off on average (our mark is 25%), and 0 are too large in size; the changes between them are 92% off (mark 50%), and 13 of 17 go the right way. This missed our marks. A search with twice the effort, from another seed, found a lower form, by over 0.02 J/m², in 3 of 34 films with an ending or moved ions that keep their phase. The largest gain was 0.09 J/m², or 8% of their mean surface energy. The records give the forms so found, but a film with no such start may have missed as much."], "members": [{"member": "antipolar orthorhombic (Pbca), (100)", "note": "The bare film that its change counts from is only metastable, 0.37 J/m² over one that has left the phase, in r²SCAN+rVV10. Some of its molecules are on no cation, and its levels depend on how those are turned, so they aren't compared.", "r²SCAN+rVV10": -249.8, "r²SCAN": -203.4, "PBEsol": -248.5, "LDA": -466.9, "one-shot HSE06": -114.9, "HSE06": -118.1}, {"member": "monoclinic (P2₁/c), (001)", "note": "Some of its molecules are on no cation, and its levels depend on how those are turned, so they aren't compared.", "r²SCAN+rVV10": -285.4, "r²SCAN": -259.5, "PBEsol": -296.8, "LDA": -484.8, "one-shot HSE06": -181.8, "HSE06": -185.4}, {"member": "monoclinic (P2₁/c), (010)", "note": "Some of its molecules are on no cation, and its levels depend on how those are turned, so they aren't compared.", "r²SCAN+rVV10": -298.2, "r²SCAN": -278.0, "PBEsol": -313.1, "LDA": -490.7, "one-shot HSE06": -216.6, "HSE06": -220.4}, {"member": "monoclinic (P2₁/c), (100)", "note": "It lies on another cut of the crystal than the one that breaks the fewest bonds, on which it ended higher or left its phase. Like films may lie on either cut, and a difference between them can be mainly due to that. The bare film that its change counts from lies on another cut of the crystal, so that change includes rearranging the film from one cut to the other. Some of its molecules are on no cation, and its levels depend on how those are turned, so they aren't compared.", "r²SCAN+rVV10": -295.6, "r²SCAN": -271.2, "PBEsol": -295.9, "LDA": -486.9, "one-shot HSE06": -195.0, "HSE06": -199.2}, {"member": "polar orthorhombic (Pca2₁), (001)", "note": "It has left its phase, as it was cut, and its middle fits the monoclinic (P2₁/c) crystal. Some of its molecules are on no cation, and its levels depend on how those are turned, so they aren't compared.", "r²SCAN+rVV10": -243.5, "r²SCAN": -212.0, "PBEsol": -245.1, "LDA": -456.6, "one-shot HSE06": -145.4, "HSE06": -149.7}, {"member": "polar orthorhombic (Pca2₁), (010)", "note": "The bare film that its change counts from is only metastable, 0.44 J/m² over one that has left the phase, in r²SCAN+rVV10. Some of its molecules are on no cation, and its levels depend on how those are turned, so they aren't compared.", "r²SCAN+rVV10": -242.8, "r²SCAN": -197.6, "PBEsol": -242.8, "LDA": -459.8, "one-shot HSE06": -109.7, "HSE06": -113.0}, {"member": "polar orthorhombic (Pca2₁), (100)", "note": "The bare film that its change counts from is only metastable, 0.06 J/m² over one that has left the phase, in r²SCAN+rVV10. Some of its molecules are on no cation, and its levels depend on how those are turned, so they aren't compared.", "r²SCAN+rVV10": -245.7, "r²SCAN": -202.0, "PBEsol": -226.7, "LDA": -425.8, "one-shot HSE06": -117.2, "HSE06": -120.2}, {"member": "tetragonal (P4₂/nmc), (001)", "note": "A film that we count as having left this phase is 0.51 J/m² lower in r²SCAN+rVV10. Any faces with which it leaves its phase are passed over, so its faces needn't be those that it has at other thicknesses. The bare film that its change counts from is only metastable, 0.19 J/m² over one that has left the phase, in r²SCAN+rVV10. Some of its molecules are on no cation, and its levels depend on how those are turned, so they aren't compared.", "r²SCAN+rVV10": -109.5, "r²SCAN": -58.4, "PBEsol": -127.9, "LDA": -356.4, "one-shot HSE06": 36.2, "HSE06": 31.5}, {"member": "tetragonal (P4₂/nmc), (110)", "note": "Some of its molecules are on no cation, and its levels depend on how those are turned, so they aren't compared.", "r²SCAN+rVV10": -194.5, "r²SCAN": -147.0, "PBEsol": -194.0, "LDA": -406.2, "one-shot HSE06": -59.2, "HSE06": -63.2}], "agreement": {"margin": 3.0, "all methods": {"on_each_member's_sign": {"agree": 8, "disagree": 1}, "on_each_pair's_order": {"agree": 29, "disagree": 3, "too_close_to_tell": 4}}, "r²SCAN against r²SCAN+rVV10": {"on_each_member's_sign": {"agree": 9, "disagree": 0}, "on_each_pair's_order": {"agree": 30, "disagree": 1, "too_close_to_tell": 5}, "mean_difference": 37.3, "mean_absolute_difference_as_percent_of_the_mean_size": 15.5, "mean_absolute_difference_in_changes_between_members_as_percent_of_their_mean_size": 21.5}, "PBEsol against r²SCAN+rVV10": {"on_each_member's_sign": {"agree": 9, "disagree": 0}, "on_each_pair's_order": {"agree": 31, "disagree": 0, "too_close_to_tell": 5}, "mean_difference": -2.87, "mean_absolute_difference_as_percent_of_the_mean_size": 3.1, "mean_absolute_difference_in_changes_between_members_as_percent_of_their_mean_size": 19.5}, "LDA against r²SCAN+rVV10": {"on_each_member's_sign": {"agree": 9, "disagree": 0}, "on_each_pair's_order": {"agree": 31, "disagree": 0, "too_close_to_tell": 5}, "mean_difference": -208.0, "mean_absolute_difference_as_percent_of_the_mean_size": 86.3, "mean_absolute_difference_in_changes_between_members_as_percent_of_their_mean_size": 35.4}, "one-shot HSE06 against r²SCAN+rVV10": {"on_each_member's_sign": {"agree": 8, "disagree": 1}, "on_each_pair's_order": {"agree": 30, "disagree": 1, "too_close_to_tell": 5}, "mean_difference": 118.0, "mean_absolute_difference_as_percent_of_the_mean_size": 49.0, "mean_absolute_difference_in_changes_between_members_as_percent_of_their_mean_size": 40.5}, "HSE06 against r²SCAN+rVV10": {"on_each_member's_sign": {"agree": 8, "disagree": 1}, "on_each_pair's_order": {"agree": 30, "disagree": 1, "too_close_to_tell": 5}, "mean_difference": 114.0, "mean_absolute_difference_as_percent_of_the_mean_size": 47.5, "mean_absolute_difference_in_changes_between_members_as_percent_of_their_mean_size": 40.5}}}, {"quantity": "the energy of the change from the bare film, against free H2O at 0 K, in eV for each (H2O taken up)", "methods_and_checks": ["Single points, in VASP unless another code is named, on r²SCAN+rVV10 structures that the learned potential PET-MAD searched, at 0 K with static nuclei. One-shot HSE06 is HSE06's energy and levels on r²SCAN+rVV10's orbitals, without self-consistency. r²SCAN+rVV10's adsorption energies of water, with no vibrations, against 10 heats measured on oxides' powders: 39% off on average (our mark is 25%), and 10 are too large in size; the changes between them are 59% off (mark 50%), and 26 of 33 go the right way. This missed our marks. r²SCAN+rVV10's adsorption energies of water and ammonia, with no vibrations, against 6 from thermal desorption off single faces of TiO2 and MgO: 24% off on average (our mark is 25%), and 5 are too large in size; the changes between them are 40% off (mark 50%), and 6 of 6 go the right way. This met our marks. r²SCAN+rVV10's surface energies with water, against 7 measured on powders: 62% off on average (our mark is 25%), and 0 are too large in size; the changes between them are 92% off (mark 50%), and 13 of 17 go the right way. This missed our marks. A search with twice the effort, from another seed, found a lower form, by over 0.02 J/m², in 3 of 34 films with an ending or moved ions that keep their phase. The largest gain was 0.09 J/m², or 8% of their mean surface energy. The records give the forms so found, but a film with no such start may have missed as much."], "members": [{"member": "antipolar orthorhombic (Pbca), (100)", "note": "The bare film that its change counts from is only metastable, 0.37 J/m² over one that has left the phase, in r²SCAN+rVV10. Some of its molecules are on no cation, and its levels depend on how those are turned, so they aren't compared.", "r²SCAN+rVV10": -1.383, "r²SCAN": -1.238, "PBEsol": -1.236, "LDA": -1.633, "one-shot HSE06": -1.061, "HSE06": -1.064}, {"member": "monoclinic (P2₁/c), (001)", "note": "Some of its molecules are on no cation, and its levels depend on how those are turned, so they aren't compared.", "r²SCAN+rVV10": -1.265, "r²SCAN": -1.116, "PBEsol": -1.144, "LDA": -1.545, "one-shot HSE06": -0.938, "HSE06": -0.941}, {"member": "monoclinic (P2₁/c), (010)", "note": "Some of its molecules are on no cation, and its levels depend on how those are turned, so they aren't compared.", "r²SCAN+rVV10": -1.186, "r²SCAN": -1.06, "PBEsol": -1.077, "LDA": -1.449, "one-shot HSE06": -0.914, "HSE06": -0.919}, {"member": "monoclinic (P2₁/c), (100)", "note": "It lies on another cut of the crystal than the one that breaks the fewest bonds, on which it ended higher or left its phase. Like films may lie on either cut, and a difference between them can be mainly due to that. The bare film that its change counts from lies on another cut of the crystal, so that change includes rearranging the film from one cut to the other. Some of its molecules are on no cation, and its levels depend on how those are turned, so they aren't compared.", "r²SCAN+rVV10": -1.378, "r²SCAN": -1.241, "PBEsol": -1.214, "LDA": -1.594, "one-shot HSE06": -1.068, "HSE06": -1.072}, {"member": "polar orthorhombic (Pca2₁), (010)", "note": "The bare film that its change counts from is only metastable, 0.44 J/m² over one that has left the phase, in r²SCAN+rVV10. Some of its molecules are on no cation, and its levels depend on how those are turned, so they aren't compared.", "r²SCAN+rVV10": -1.388, "r²SCAN": -1.243, "PBEsol": -1.241, "LDA": -1.638, "one-shot HSE06": -1.067, "HSE06": -1.07}, {"member": "polar orthorhombic (Pca2₁), (100)", "note": "The bare film that its change counts from is only metastable, 0.06 J/m² over one that has left the phase, in r²SCAN+rVV10. Some of its molecules are on no cation, and its levels depend on how those are turned, so they aren't compared.", "r²SCAN+rVV10": -1.219, "r²SCAN": -1.066, "PBEsol": -1.074, "LDA": -1.465, "one-shot HSE06": -0.887, "HSE06": -0.89}, {"member": "tetragonal (P4₂/nmc), (001)", "note": "A film that we count as having left this phase is 0.51 J/m² lower in r²SCAN+rVV10. Any faces with which it leaves its phase are passed over, so its faces needn't be those that it has at other thicknesses. The bare film that its change counts from is only metastable, 0.19 J/m² over one that has left the phase, in r²SCAN+rVV10. Some of its molecules are on no cation, and its levels depend on how those are turned, so they aren't compared.", "r²SCAN+rVV10": -1.06, "r²SCAN": -0.898, "PBEsol": -0.967, "LDA": -1.4, "one-shot HSE06": -0.708, "HSE06": -0.712}, {"member": "tetragonal (P4₂/nmc), (110)", "note": "Some of its molecules are on no cation, and its levels depend on how those are turned, so they aren't compared.", "r²SCAN+rVV10": -1.411, "r²SCAN": -1.253, "PBEsol": -1.274, "LDA": -1.695, "one-shot HSE06": -1.079, "HSE06": -1.082}], "agreement": {"margin": 0.03, "all methods": {"on_each_member's_sign": {"agree": 8, "disagree": 0}, "on_each_pair's_order": {"agree": 20, "disagree": 0, "too_close_to_tell": 8}}, "r²SCAN against r²SCAN+rVV10": {"on_each_member's_sign": {"agree": 8, "disagree": 0}, "on_each_pair's_order": {"agree": 21, "disagree": 0, "too_close_to_tell": 7}, "mean_difference": 0.147, "mean_absolute_difference_as_percent_of_the_mean_size": 11.4, "mean_absolute_difference_in_changes_between_members_as_percent_of_their_mean_size": 9.5}, "PBEsol against r²SCAN+rVV10": {"on_each_member's_sign": {"agree": 8, "disagree": 0}, "on_each_pair's_order": {"agree": 22, "disagree": 0, "too_close_to_tell": 6}, "mean_difference": 0.133, "mean_absolute_difference_as_percent_of_the_mean_size": 10.3, "mean_absolute_difference_in_changes_between_members_as_percent_of_their_mean_size": 19.0}, "LDA against r²SCAN+rVV10": {"on_each_member's_sign": {"agree": 8, "disagree": 0}, "on_each_pair's_order": {"agree": 22, "disagree": 0, "too_close_to_tell": 6}, "mean_difference": -0.266, "mean_absolute_difference_as_percent_of_the_mean_size": 20.7, "mean_absolute_difference_in_changes_between_members_as_percent_of_their_mean_size": 28.5}, "one-shot HSE06 against r²SCAN+rVV10": {"on_each_member's_sign": {"agree": 8, "disagree": 0}, "on_each_pair's_order": {"agree": 20, "disagree": 0, "too_close_to_tell": 8}, "mean_difference": 0.321, "mean_absolute_difference_as_percent_of_the_mean_size": 25.0, "mean_absolute_difference_in_changes_between_members_as_percent_of_their_mean_size": 17.4}, "HSE06 against r²SCAN+rVV10": {"on_each_member's_sign": {"agree": 8, "disagree": 0}, "on_each_pair's_order": {"agree": 20, "disagree": 0, "too_close_to_tell": 8}, "mean_difference": 0.317, "mean_absolute_difference_as_percent_of_the_mean_size": 24.7, "mean_absolute_difference_in_changes_between_members_as_percent_of_their_mean_size": 17.7}}}, {"quantity": "the mean surface stress, in N/m", "methods_and_checks": ["Single points, in VASP unless another code is named, on r²SCAN+rVV10 structures that the learned potential PET-MAD searched, at 0 K with static nuclei. One-shot HSE06 is HSE06's energy and levels on r²SCAN+rVV10's orbitals, without self-consistency. It hasn't been checked against measurements. A search with twice the effort, from another seed, found a lower form, by over 0.02 J/m², in 3 of 34 films with an ending or moved ions that keep their phase. The largest gain was 0.09 J/m², or 8% of their mean surface energy. The records give the forms so found, but a film with no such start may have missed as much."], "members": [{"member": "antipolar orthorhombic (Pbca), (100)", "note": "The bare film that its change counts from is only metastable, 0.37 J/m² over one that has left the phase, in r²SCAN+rVV10. Some of its molecules are on no cation, and its levels depend on how those are turned, so they aren't compared.", "r²SCAN+rVV10": -2.63}, {"member": "monoclinic (P2₁/c), (001)", "note": "Some of its molecules are on no cation, and its levels depend on how those are turned, so they aren't compared.", "r²SCAN+rVV10": -0.1}, {"member": "monoclinic (P2₁/c), (010)", "note": "Some of its molecules are on no cation, and its levels depend on how those are turned, so they aren't compared.", "r²SCAN+rVV10": -1.01}, {"member": "monoclinic (P2₁/c), (100)", "note": "It lies on another cut of the crystal than the one that breaks the fewest bonds, on which it ended higher or left its phase. Like films may lie on either cut, and a difference between them can be mainly due to that. The bare film that its change counts from lies on another cut of the crystal, so that change includes rearranging the film from one cut to the other. Some of its molecules are on no cation, and its levels depend on how those are turned, so they aren't compared.", "r²SCAN+rVV10": -1.28}, {"member": "polar orthorhombic (Pca2₁), (001)", "note": "It has left its phase, as it was cut, and its middle fits the monoclinic (P2₁/c) crystal. Some of its molecules are on no cation, and its levels depend on how those are turned, so they aren't compared."}, {"member": "polar orthorhombic (Pca2₁), (010)", "note": "The bare film that its change counts from is only metastable, 0.44 J/m² over one that has left the phase, in r²SCAN+rVV10. Some of its molecules are on no cation, and its levels depend on how those are turned, so they aren't compared.", "r²SCAN+rVV10": -2.43}, {"member": "polar orthorhombic (Pca2₁), (100)", "note": "The bare film that its change counts from is only metastable, 0.06 J/m² over one that has left the phase, in r²SCAN+rVV10. Some of its molecules are on no cation, and its levels depend on how those are turned, so they aren't compared.", "r²SCAN+rVV10": -1.11}, {"member": "tetragonal (P4₂/nmc), (001)", "note": "A film that we count as having left this phase is 0.51 J/m² lower in r²SCAN+rVV10. Any faces with which it leaves its phase are passed over, so its faces needn't be those that it has at other thicknesses. The bare film that its change counts from is only metastable, 0.19 J/m² over one that has left the phase, in r²SCAN+rVV10. Some of its molecules are on no cation, and its levels depend on how those are turned, so they aren't compared.", "r²SCAN+rVV10": -1.08}, {"member": "tetragonal (P4₂/nmc), (110)", "note": "Some of its molecules are on no cation, and its levels depend on how those are turned, so they aren't compared.", "r²SCAN+rVV10": -0.18}]}, {"quantity": "the polar shift in the film's middle, as a percentage of the crystal's", "methods_and_checks": ["Single points, in VASP unless another code is named, on r²SCAN+rVV10 structures that the learned potential PET-MAD searched, at 0 K with static nuclei. One-shot HSE06 is HSE06's energy and levels on r²SCAN+rVV10's orbitals, without self-consistency. It hasn't been checked against measurements. A search with twice the effort, from another seed, found a lower form, by over 0.02 J/m², in 3 of 34 films with an ending or moved ions that keep their phase. The largest gain was 0.09 J/m², or 8% of their mean surface energy. The records give the forms so found, but a film with no such start may have missed as much. With hydrogen on the faces, the levels depend on which of several nearly tied arrangements is lowest. In 33 of our first 94 watered films with several forms, those within 0.1 eV of each other differed by over 0.5 eV in the vacuum's step, and by up to 1.9 eV, or 30% of an ionisation energy."], "members": [{"member": "polar orthorhombic (Pca2₁), (001)", "note": "It has left its phase, as it was cut, and its middle fits the monoclinic (P2₁/c) crystal. Some of its molecules are on no cation, and its levels depend on how those are turned, so they aren't compared."}, {"member": "polar orthorhombic (Pca2₁), (010)", "note": "The bare film that its change counts from is only metastable, 0.44 J/m² over one that has left the phase, in r²SCAN+rVV10. Some of its molecules are on no cation, and its levels depend on how those are turned, so they aren't compared.", "r²SCAN+rVV10": 104.0}, {"member": "polar orthorhombic (Pca2₁), (100)", "note": "The bare film that its change counts from is only metastable, 0.06 J/m² over one that has left the phase, in r²SCAN+rVV10. Some of its molecules are on no cation, and its levels depend on how those are turned, so they aren't compared.", "r²SCAN+rVV10": 101.0}]}]}